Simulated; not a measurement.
{"formula": "Cr5Se6S2", "space_group": "P-3m1", "property": "electric field gradients and quadrupole couplings", "method": {"name": "r²SCAN", "program": "dft", "known_error": "In our tests on 74 crystals, none a known magnet or with a U, 83 quadrupole couplings lay typically 10% from the measured ones, but small ones can be far off, and in four salts with nearly degenerate d orbitals Fe's Mössbauer splittings were mostly 1.6 to 3 times too large."}, "notes": ["The gradients are for atoms at rest. Vzz is the tensor's principal value of largest size. A coupling is the size of eQVzz/h, for the isotope's tabulated quadrupole moment Q (Stone, IAEA, INDC(NDS)-0833, 2021). A site's number counts its element's sites in the structure's order.", "The gradients are those of the magnetic state, whose order, uneven filling of the orbitals or slight distortion can give a site a gradient or an asymmetry that the structure's symmetry forbids. Where it makes a site's atoms differ, the largest is given. An NQR line leaves out the hyperfine field of that order, which would split it.", "The remaining notes are on the crystal's structure and ground state.", "A non-collinear magnetic order, of which none was calculated, may be lower.", "Without a U, r²SCAN can turn an insulating sulfide or selenide with moments into a metal, as r²SCAN did GaV₄S₈ in our tests, though most such metals had no gap in HSE06 either.", "r²SCAN can give a metal moments that are too large, or that the real one lacks, and can choose the wrong order.", "r²SCAN's large moments on Cr made several metals' volumes over 5% too large in our tests."], "caution": "Some of these results are doubtful; see the notes after them.", "values": {"sites": {"Cr1": {"Vzz_1e21_V_per_m2": 0.18, "asymmetry": 0.0, "isotope": "53Cr", "quadrupole_coupling_size_MHz": 0.636, "highest_NQR_line_MHz": 0.318}, "Cr2": {"Vzz_1e21_V_per_m2": -1.18, "asymmetry": 0.0, "isotope": "53Cr", "quadrupole_coupling_size_MHz": 4.27, "highest_NQR_line_MHz": 2.14}, "Cr3": {"Vzz_1e21_V_per_m2": -4.24, "asymmetry": 0.2, "isotope": "53Cr", "quadrupole_coupling_size_MHz": 15.4, "highest_NQR_line_MHz": 7.74}, "Se": {"Vzz_1e21_V_per_m2": 8.86, "asymmetry": 0.31}, "S": {"Vzz_1e21_V_per_m2": -1.07, "asymmetry": 0.0, "Vzz_axis": "along c", "isotope": "33S", "quadrupole_coupling_size_MHz": 1.79, "highest_NQR_line_MHz": 0.896}}}, "structure": {"cell": {"a": 7.212, "c": 5.735}, "sites": [["Cr", "1a", 0, 0, 0], ["Cr", "1b", 0, 0, 0.5], ["Cr", "3e", 0.5, 0, 0], ["Se", "6i", 0.1667, 0.8333, 0.2515], ["S", "2d", "1/3", "2/3", 0.7999]], "relaxed_in": "r²SCAN", "starting_structure": "a calculated one, made by putting other elements into a structure from the Materials Project or the Crystallography Open Database and relaxing it with the learned potential PET-OMat"}, "ground_state": {"method": "r²SCAN", "program": "dft", "energy_above_hull_meV_per_atom": 41, "magnetic_order": "ferrimagnetic"}, "notes_on_the_results": {"notes": ["By Löwdin's projections, S's p orbital along the axis of Vzz holds 1.59 electrons, and the two across it 1.54 each on average. These counts move charge from anions to cations, so they compare only between sites with like neighbours, and to about 0.03 electron. In our tests an imbalance of under 0.2 electron followed the gradient poorly.", "At Cr1, Cr2, Cr3 and Se, a coarser mesh of k-points may change the gradient by up to a quarter, or by 0.04 × 10²¹ V/m² where it is small.", "The remaining notes are on the crystal's structure and ground state.", "Against the structure on which the magnetic orders were first compared, the lowest one's relaxation strains the crystal by up to 3.7%."]}, "run_times": {"this_property": ["r²SCAN single point with electric field gradients, 2 runs (13 atoms, spin-polarised): 27 s (432 k-points) and 43 s (825 k-points) on 16 vCPUs (AMD EPYC).", "r²SCAN single point (13 atoms, 432 k-points, spin-polarised): 34 s on 16 vCPUs (AMD EPYC).", "Together these used 28 vCPU-minutes."]}}